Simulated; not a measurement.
{"formula": "Ca3AlN3", "space_group": "Cmcm", "property": "Bader charges", "method": {"name": "r²SCAN, with Bader's analysis of the density", "program": "our DFT code", "known_error": "In our tests on over 100 crystals, our DFT code's and VASP's mean charges of an element differed by 0.01 e in the median, and by about 0.3 e at most, in perchlorates, where our DFT code's match a calculation with all the electrons."}, "notes": ["Sites are numbered by element in the order of the structure's list, and are given only where an element's atoms differ by 0.05 e or more.", "A Bader charge is not an oxidation state: in a salt it's usually smaller, and in an alloy it also counts how the atoms share the space.", "Our own script averages the atoms' charges, and gives any maximum of the density on a bond between two like atoms of a non-metal or metalloid to those atoms."], "caution": "The crystal's structure or ground state is in some doubt; see the notes after the results.", "values": {"mean_charges_e": {"Ca": 1.44, "Al": 2.23, "N": -2.18}, "charges_of_unlike_sites_e": {"N1": -2.14, "N2": -2.2}, "mean_basin_volumes_Å3": {"Ca": 13.2, "Al": 7.0, "N": 21.1}}, "structure": {"cell": {"a": 8.556, "b": 10.292, "c": 4.996}, "sites": [["Ca", "4c", 0, 0.1022, 0.25], ["Ca", "8g", 0.2278, 0.3829, 0.25], ["Al", "4c", 0, 0.6949, 0.25], ["N", "4c", 0, 0.8771, 0.25], ["N", "8g", 0.1981, 0.6278, 0.25]], "relaxed_in": "r²SCAN", "starting_structure": "a calculated one from the Open Quantum Materials Database"}, "ground_state": {"method": "r²SCAN", "program": "our DFT code", "energy_above_hull_meV_per_atom": 97, "magnetic_order": "none"}, "notes_on_the_results": {"notes": ["The remaining notes are on the crystal's structure and ground state.", "The crystal lies 97 meV per atom above another structure of this formula, one from the Materials Project in space group P2_1/c.", "At its size, the gap in r²SCAN is typically 20 to 40% too narrow, by our tests, and can be under half the real one."]}, "run_times": {"this_property": ["Our DFT code, r²SCAN single point with Bader charges (14 atoms, 192 k-points): 18 s on 4 vCPUs (Intel Xeon)."]}}